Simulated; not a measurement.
{"formula": "BaPd3Ge", "space_group": "Imma", "property": "electric field gradients and quadrupole couplings", "method": {"name": "r²SCAN", "program": "our DFT code", "known_error": "In our tests on 74 crystals, 83 quadrupole couplings of various elements lay typically 10% from the measured ones, and within 25% four times in five, though small ones can be far off."}, "notes": ["The gradients are for atoms at rest. Vzz is the tensor's principal value of largest size. A coupling is the size of eQVzz/h, for the isotope's tabulated quadrupole moment Q (Stone, IAEA, INDC(NDS)-0833, 2021). A site's number counts its element's sites in the structure's order."], "caution": "Some of these results are doubtful; see the notes after them.", "values": {"sites": {"Ba": {"Vzz_1e21_V_per_m2": 4.01, "asymmetry": 0.97, "isotope": "137Ba", "quadrupole_coupling_size_MHz": 22.9, "highest_NQR_line_MHz": 13.1}, "Pd1": {"Vzz_1e21_V_per_m2": -8.74, "asymmetry": 0.25, "isotope": "105Pd", "quadrupole_coupling_size_MHz": 140, "highest_NQR_line_MHz": 41.4}, "Pd2": {"Vzz_1e21_V_per_m2": -9.2, "asymmetry": 0.24, "isotope": "105Pd", "quadrupole_coupling_size_MHz": 147, "highest_NQR_line_MHz": 43.5}, "Ge": {"Vzz_1e21_V_per_m2": -10.9, "asymmetry": 0.07, "isotope": "73Ge", "quadrupole_coupling_size_MHz": 51.8, "highest_NQR_line_MHz": 8.63}}}, "structure": {"cell": {"a": 5.772, "b": 9.41, "c": 8.024}, "sites": [["Ba", "4e", 0, 0.25, 0.4452], ["Pd", "4e", 0, 0.25, 0.89], ["Pd", "8g", 0.25, 0.5345, 0.25], ["Ge", "4a", 0, 0, 0]], "relaxed_in": "r²SCAN", "starting_structure": "a calculated one from the Alexandria database"}, "ground_state": {"method": "r²SCAN", "program": "our DFT code", "energy_above_hull_meV_per_atom": 28, "magnetic_order": "none"}, "notes_on_the_results": {"notes": ["The gradient at Pd1 and Pd2 is what is left of large parts that cancel. In our repeats of gradients over 0.3 × 10²¹ V/m² that passed our other checks, our DFT code's and VASP's sizes differed by over a quarter at 3 of 36 sites of Pd and 12 of 55 of Pt.", "At Pd1, Pd2 and Ge, a coarser mesh of k-points may change the gradient by up to a quarter, or by 0.04 × 10²¹ V/m² where it is small.", "Where the asymmetry is near 1, Vzz's sign and axis say little.", "The remaining notes are on the crystal's structure and ground state.", "The crystal lies 28 meV per atom above another structure of this formula, one built by analogy with a form of BaPd₃P, in space group I4_1md."]}, "run_times": {"this_property": ["Our DFT code, r²SCAN single point with electric field gradients, 2 runs (10 atoms): 16 s (1,008 k-points) and 26 s (2,025 k-points) on 16 vCPUs (AMD EPYC)."]}}